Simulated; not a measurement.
{"formula": "SrPdAg3", "space_group": "P2_1/m", "property": "relaxed structure and formation energy", "method": {"name": "r²SCAN", "program": "dft", "known_error": "On alloys and other crystals with few anions or none in our tests, it missed measured formation enthalpies by 0.05 eV per atom and volumes by 1.5% on average. Its competing phases and elements may have used any of our builds. Put on one zero, their energies agreed within 0.13 meV per atom in nine of ten, but about one magnetic run in fifty ended in another state."}, "notes": ["A learned potential took the relaxation's first steps, and DFT finished it. No distortion of lower symmetry was looked for, except any that an order of spins or orbitals brings, so the crystal may be unstable against one.", "The hull is built from a list of measured and predicted phases of these elements, in the same method. Most of those were relaxed by a learned potential and then loosely by DFT, which in a few left the potential's cell as it was.", "In our tests the cohesive energies of 22 transition metals missed by 0.4 eV per atom on average, and a compound carries its elements' errors in proportion.", "The states at the Fermi level are averaged over about 0.1 eV.", "A label such as Ag1 counts that element's sites, in the structure's order.", "The formation energy is relative to fcc Sr (ferromagnetic in r²SCAN, unlike the real metal; the moments lower that metal by about 8 meV per Sr atom), fcc Pd (ferromagnetic in r²SCAN, unlike the real metal; the moments lower that metal by about 10 meV per Pd atom) and fcc Ag.", "Our list of phases has no other structure of this formula, so none was compared."], "structure": {"cell": {"a": 5.52, "b": 5.658, "c": 7.249, "beta": 110.79}, "sites": [["Sr", "2e", 0.2086, 0.25, 0.1516], ["Pd", "2e", 0.6108, 0.25, 0.9698], ["Ag", "2e", 0.6743, 0.25, 0.6128], ["Ag", "4f", 0.2114, 0.0077, 0.6775]], "relaxed_in": "r²SCAN", "before_relaxation": {"source": "a calculated one from the Alexandria database", "space_group": "P2_1/m", "cell": {"a": 5.554, "b": 5.726, "c": 7.354, "beta": 110.67}, "sites": [["Sr", "2e", 0.2087, 0.25, 0.1512], ["Pd", "2e", 0.6112, 0.25, 0.9696], ["Ag", "2e", 0.6771, 0.25, 0.6143], ["Ag", "4f", 0.211, 0.0072, 0.6788]]}}, "values": {"formation_energy_eV_per_atom": -0.246, "energy_above_hull_meV_per_atom": 68, "cohesive_energy_eV_per_atom": 3.15, "band_gap_eV": 0.0, "states_at_fermi_level_per_eV_per_atom": 0.3, "unenhanced_sommerfeld_coefficient_mJ_per_K2_per_mol_of_atoms": 0.71, "density_g_per_cm3": 8.12, "volume_Å3_per_atom": 21.17, "magnetic_order": "none", "dimensions_of_bonding": 3, "is_polar": false, "nearest_neighbours_Å": {"Pd–Ag": 2.73, "Ag–Ag": 2.74, "Sr–Pd": 2.96}, "neighbours": {"Sr": "4 Pd (1 at 2.96, 1 at 3.09 and 2 at 3.22 Å), 9 Ag at 3.25 to 3.71 Å and 2 Sr at 3.81 Å", "Pd": "5 Ag (1 at 2.73, 2 at 2.80 and 2 at 2.81 Å), 4 Sr (1 at 2.96, 1 at 3.09 and 2 at 3.22 Å) and 2 Pd at 3.17 Å", "Ag1": "1 Pd at 2.73 Å, 8 Ag at 2.81 to 3.49 Å and 3 Sr (2 at 3.25 and 1 at 3.42 Å)", "Ag2": "6 Ag at 2.74 to 3.15 Å, 2 Pd at 2.80 and 2.81 Å and 3 Sr (2 at 3.33 and 1 at 3.71 Å)"}, "lowest_mixture_of_other_formulas": [{"formula": "SrPdAg4", "space_group": "P-6m2", "share_of_atoms": 0.8, "formation_energy_eV_per_atom": -0.274, "structure_is_by_analogy": true}, {"formula": "SrAg2", "space_group": "Imma", "share_of_atoms": 0.1, "formation_energy_eV_per_atom": -0.287, "structure_is_from": "the Materials Project"}, {"formula": "SrPd2", "space_group": "Fd-3m", "share_of_atoms": 0.1, "formation_energy_eV_per_atom": -0.661, "structure_is_from": "the Materials Project"}], "energy_above_that_mixture_meV_per_atom": 68}, "notes_on_the_results": {"notes": ["No lower state came from starting with parallel or opposed spins."]}, "run_times": {"relaxation_and_ground_state": ["The learned potential PET-MAD, first guess at the structure, which DFT may not use (10 atoms): 15 s on 4 vCPUs (AMD EPYC).", "r²SCAN single point, 4 runs (10 atoms): from 23 s (160 k-points, light settings) to 27 s (48 k-points, spin-polarised) on 4 vCPUs (Intel Xeon), summing to 99 s.", "r²SCAN single point, 9 runs: from 6 s (10 atoms, 160 k-points, spin-polarised, light settings) to 27 s (20 atoms, 80 k-points, spin-polarised, light settings) on 16 vCPUs, summing to 2.3 min.", "r²SCAN relaxation (10 atoms, 200 k-points, 5 steps): 14 s on 16 vCPUs (AMD EPYC).", "r²SCAN single point with band energies (10 atoms, 216 k-points, bands at 288 k-points): 10 s on 16 vCPUs (AMD EPYC).", "Together these used 51 vCPU-minutes."]}}